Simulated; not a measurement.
{"formula": "Zr3InN", "space_group": "Pmmm", "property": "electric field gradients and quadrupole couplings", "method": {"name": "r²SCAN", "program": "dft", "known_error": "In our tests on 74 crystals, 83 quadrupole couplings of various elements lay typically 10% from the measured ones, and within 25% four times in five, though small ones can be far off."}, "notes": ["The gradients are for atoms at rest. Vzz is the tensor's principal value of largest size. A coupling is the size of eQVzz/h, for the isotope's tabulated quadrupole moment Q (Stone, IAEA, INDC(NDS)-0833, 2021). A site's number counts its element's sites in the structure's order.", "Spin–orbit coupling is left out, which can move the gradients at and beside In. In our tests it moved some heavy elements' by next to nothing, and Bi's in Bi₂Se₃ by over half."], "caution": "Some of these results are doubtful; see the notes after them.", "values": {"sites": {"Zr1": {"Vzz_1e21_V_per_m2": -13.3, "asymmetry": 0.99, "isotope": "91Zr", "quadrupole_coupling_size_MHz": 56.4, "highest_NQR_line_MHz": 14.9}, "Zr2": {"Vzz_1e21_V_per_m2": 6.37, "asymmetry": 0.43, "isotope": "91Zr", "quadrupole_coupling_size_MHz": 27.1, "highest_NQR_line_MHz": 7.87}, "In": {"Vzz_1e21_V_per_m2": 13.3, "asymmetry": 0.17, "Vzz_axis": "along a (towards a neighbouring In)", "isotope": "115In", "quadrupole_coupling_size_MHz": 249, "highest_NQR_line_MHz": 41.3}, "N": {"Vzz_1e21_V_per_m2": -2.56, "asymmetry": 0.29, "isotope": "14N", "quadrupole_coupling_size_MHz": 1.26, "highest_NQR_line_MHz": 1.04}}}, "structure": {"cell": {"a": 3.341, "b": 4.387, "c": 6.394}, "sites": [["Zr", "1a", 0, 0, 0], ["Zr", "2t", 0.5, 0.5, 0.2396], ["In", "1c", 0, 0, 0.5], ["N", "1e", 0, 0.5, 0]], "relaxed_in": "r²SCAN", "starting_structure": "a calculated one from the Alexandria database"}, "ground_state": {"method": "r²SCAN", "program": "dft", "energy_above_hull_meV_per_atom": 78, "magnetic_order": "none"}, "notes_on_the_results": {"notes": ["By Löwdin's projections, In's p orbital along the axis of Vzz holds 0.72 electrons, and the two across it 0.92 each on average. These counts move charge from anions to cations, so they compare only between sites with like neighbours, and to about 0.03 electron. In our tests such counts followed large changes of a gradient, but not always those of about 10%.", "At Zr1, Zr2 and N, a coarser mesh of k-points may change the gradient by up to a quarter, or by 0.04 × 10²¹ V/m² where it is small.", "Where the asymmetry is near 1, Vzz's sign and axis say little.", "The remaining notes are on the crystal's structure and ground state.", "The crystal lies 78 meV per atom above another structure of this formula, one built by analogy with a form of Zr₃AlN, in space group Cmcm."]}, "run_times": {"this_property": ["r²SCAN single point with electric field gradients (5 atoms, 3,978 k-points): 14 s on 16 vCPUs (Intel Xeon).", "r²SCAN single point with electric field gradients (5 atoms, 1,960 k-points): 22 s on 4 vCPUs (AMD EPYC).", "r²SCAN single point (5 atoms, 972 k-points): 16 s on 4 vCPUs (AMD EPYC).", "Together these used 6.3 vCPU-minutes."]}}